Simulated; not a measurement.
{"series": "A metal's adatom takes a ligand from the terrace and desorbs (the metal and its face: Ru on Ru(10-10); the element that it takes: F; the atoms of that element that it already has: 5; its other ligands, which are O atoms: 0)", "what_changes": "the atoms of that element on the cell's terrace", "about": "These values are gathered from the members' own records, and the series may have further members that aren't given here. A pair of members is compared in the methods that have both. The methods disagree on it if two put it in opposite orders, each by more than any stated margin, and it's otherwise too close to tell if one is within that margin. Signs are counted likewise. A percentage is null where the mean size is within the margin. Agreement between methods doesn't show that they're right.", "quantities": [{"quantity": "the reaction energy of the ligand's uptake, to the lowest adsorbed product found, in eV", "methods_and_checks": ["Plane-wave PAW DFT on slabs in the DFT code, with no zero-point terms. A learned potential proposed the structures, r²SCAN+rVV10 converged them, and any other method is a single point on those. This sort of step hasn't been checked against measurements. In a related check of 14 measured bonds of H, O, Cl and I atoms to metals, r²SCAN+rVV10 overbound by a mean 12% (28% in the four with a halogen), where RPBE erred by 5%. The methods' agreement is therefore also counted without them."], "members": [{"member": "1", "note": "Its own record lists a doubt.", "r²SCAN+rVV10": 2.65, "rev-vdW-DF2": 2.72, "RPBE": 2.63}, {"member": "4", "note": "Its own record lists a doubt.", "r²SCAN+rVV10": 2.22, "rev-vdW-DF2": 2.22, "RPBE": 1.94}], "agreement": {"margin": 0.03, "all methods but RPBE": {"on_each_member's_sign": {"agree": 2, "disagree": 0}, "on_each_pair's_order": {"agree": 1, "disagree": 0}}, "all methods": {"on_each_member's_sign": {"agree": 2, "disagree": 0}, "on_each_pair's_order": {"agree": 1, "disagree": 0}}, "rev-vdW-DF2 against r²SCAN+rVV10": {"on_each_member's_sign": {"agree": 2, "disagree": 0}, "on_each_pair's_order": {"agree": 1, "disagree": 0}, "mean_difference": 0.035, "mean_absolute_difference_as_percent_of_the_mean_size": 1.4, "mean_absolute_difference_in_changes_between_members_as_percent_of_their_mean_size": 16.3}, "RPBE against r²SCAN+rVV10": {"on_each_member's_sign": {"agree": 2, "disagree": 0}, "on_each_pair's_order": {"agree": 1, "disagree": 0}, "mean_difference": -0.15, "mean_absolute_difference_as_percent_of_the_mean_size": 6.2, "mean_absolute_difference_in_changes_between_members_as_percent_of_their_mean_size": 60.5}}}, {"quantity": "the desorption energy of the lowest adsorbed product found, in eV", "methods_and_checks": ["Plane-wave PAW DFT on slabs in the DFT code, with no zero-point terms. A learned potential proposed the structures, r²SCAN+rVV10 converged them, and any other method is a single point on those. This sort of step hasn't been checked against measurements. In a related check of 14 measured bonds of H, O, Cl and I atoms to metals, r²SCAN+rVV10 overbound by a mean 12% (28% in the four with a halogen), where RPBE erred by 5%. The methods' agreement is therefore also counted without them."], "members": [{"member": "1", "note": "Its own record lists a doubt.", "r²SCAN+rVV10": 5.17, "rev-vdW-DF2": 4.38, "RPBE": 2.9}, {"member": "4", "note": "Its own record lists a doubt.", "r²SCAN+rVV10": 4.73, "rev-vdW-DF2": 3.86, "RPBE": 2.29}], "agreement": {"margin": 0.03, "all methods but RPBE": {"on_each_member's_sign": {"agree": 2, "disagree": 0}, "on_each_pair's_order": {"agree": 1, "disagree": 0}}, "all methods": {"on_each_member's_sign": {"agree": 2, "disagree": 0}, "on_each_pair's_order": {"agree": 1, "disagree": 0}}, "rev-vdW-DF2 against r²SCAN+rVV10": {"on_each_member's_sign": {"agree": 2, "disagree": 0}, "on_each_pair's_order": {"agree": 1, "disagree": 0}, "mean_difference": -0.83, "mean_absolute_difference_as_percent_of_the_mean_size": 16.8, "mean_absolute_difference_in_changes_between_members_as_percent_of_their_mean_size": 18.2}, "RPBE against r²SCAN+rVV10": {"on_each_member's_sign": {"agree": 2, "disagree": 0}, "on_each_pair's_order": {"agree": 1, "disagree": 0}, "mean_difference": -2.36, "mean_absolute_difference_as_percent_of_the_mean_size": 47.6, "mean_absolute_difference_in_changes_between_members_as_percent_of_their_mean_size": 38.6}}}, {"quantity": "the reaction energy, to the product in the gas, in eV", "methods_and_checks": ["Plane-wave PAW DFT on slabs in the DFT code, with no zero-point terms. A learned potential proposed the structures, r²SCAN+rVV10 converged them, and any other method is a single point on those. This sort of step hasn't been checked against measurements. In a related check of 14 measured bonds of H, O, Cl and I atoms to metals, r²SCAN+rVV10 overbound by a mean 12% (28% in the four with a halogen), where RPBE erred by 5%. The methods' agreement is therefore also counted without them."], "members": [{"member": "1", "note": "Its own record lists a doubt.", "r²SCAN+rVV10": 7.81, "rev-vdW-DF2": 7.1, "RPBE": 5.54}, {"member": "4", "note": "Its own record lists a doubt.", "r²SCAN+rVV10": 6.95, "rev-vdW-DF2": 6.08, "RPBE": 4.23}], "agreement": {"margin": 0.03, "all methods but RPBE": {"on_each_member's_sign": {"agree": 2, "disagree": 0}, "on_each_pair's_order": {"agree": 1, "disagree": 0}}, "all methods": {"on_each_member's_sign": {"agree": 2, "disagree": 0}, "on_each_pair's_order": {"agree": 1, "disagree": 0}}, "rev-vdW-DF2 against r²SCAN+rVV10": {"on_each_member's_sign": {"agree": 2, "disagree": 0}, "on_each_pair's_order": {"agree": 1, "disagree": 0}, "mean_difference": -0.79, "mean_absolute_difference_as_percent_of_the_mean_size": 10.7, "mean_absolute_difference_in_changes_between_members_as_percent_of_their_mean_size": 18.6}, "RPBE against r²SCAN+rVV10": {"on_each_member's_sign": {"agree": 2, "disagree": 0}, "on_each_pair's_order": {"agree": 1, "disagree": 0}, "mean_difference": -2.49, "mean_absolute_difference_as_percent_of_the_mean_size": 33.8, "mean_absolute_difference_in_changes_between_members_as_percent_of_their_mean_size": 52.3}}}]}